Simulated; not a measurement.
{"formula": "BaRuAl4", "space_group": "Pmma", "property": "Mössbauer parameters", "of": {"nucleus": "99Ru"}, "method": {"name": "r²SCAN", "program": "dft", "known_error": "In our tests its isomer shifts missed 11 measured ones by 0.06 mm/s on average, of a range of 1.9."}, "notes": ["The parameters are for atoms at rest. Velocities are for the γ ray of 89.4 keV. The coupling is eQVzz, for the excited level's tabulated quadrupole moment Q of +231 mb (Stone, IAEA, INDC(NDS)-0833, 2021).", "The isomer shift is against Ru metal, from the density at the nucleus by a straight line that is fitted to the measured shifts of 11 sites. Four of those are complex ions, which we calculated in salts of our own choice. We haven't compared this nucleus's calculated couplings with measured ones."], "values": {"sites": {"Ru": {"isomer_shift_mm_per_s": -0.22, "quadrupole_coupling_mm_per_s": 0.41, "Vzz_1e21_V_per_m2": 5.3, "asymmetry": 0.05, "Vzz_axis": "along c"}}}, "structure": {"cell": {"a": 7.949, "b": 4.164, "c": 7.914}, "sites": [["Ba", "2e", 0.25, 0, 0.3985], ["Ru", "2e", 0.25, 0, 0.8346], ["Al", "2a", 0, 0, 0], ["Al", "2f", 0.25, 0.5, 0.0556], ["Al", "4j", 0.0744, 0.5, 0.76]], "relaxed_in": "r²SCAN", "starting_structure": "a calculated one from the Alexandria database"}, "ground_state": {"method": "r²SCAN", "program": "dft", "energy_above_hull_meV_per_atom": 99, "magnetic_order": "none"}, "notes_on_the_results": {"notes": ["By Löwdin's projections, Ru's d orbitals hold 7.72 electrons, and dxy + dx²−y² − (dxz + dyz)/2 − dz² is +0.01, with z along the axis of Vzz. These counts move charge from anions to cations, so they compare only between sites with like neighbours, and to about 0.03 electron. A positive imbalance makes Vzz more positive, but uneven p orbitals, which aren't counted, often outweigh it."]}, "run_times": {"this_property": ["r²SCAN single point with electric field gradients, 2 runs (12 atoms): 5 s (350 k-points) and 7 s (728 k-points) on 16 vCPUs (AMD EPYC).", "r²SCAN single point (12 atoms, 350 k-points): 12 s on 16 vCPUs (Intel Xeon).", "Together these used 6.4 vCPU-minutes."]}}